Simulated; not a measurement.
{"formula": "Ag2HgGeTe3S", "space_group": "Cm", "property": "piezoelectric response", "method": {"name": "r²SCAN+rVV10, from the Berry phases and stresses of strained cells, the Born charges and the vibrations at Γ, at 0 K, with the response to a field in r²SCAN", "program": "dft", "known_error": "In our tests of r²SCAN on three crystals like wurtzite, d₃₃ was 2 to 20% from the measured one, and a soft crystal's coefficients, or those whose electrons' and atoms' parts largely cancel, can be much further off."}, "notes": ["The coefficients are the independent ones of one domain, in Voigt's notation, with x along a and y in the plane of a and b. e is for a held strain, and d for a free crystal.", "The values leave out spin–orbit coupling.", "The remaining notes are on the crystal's structure and ground state.", "r²SCAN+rVV10 puts Cu's and Ag's filled d levels too high, so such a compound's gap is typically 0.6 to 1.1 eV too narrow, and can close."], "caution": "Some of these results are doubtful; see the notes after them.", "values": {"largest_longitudinal_e_C_per_m2": 0.85, "largest_longitudinal_d_pC_per_N": 50.0, "largest_shear_d_pC_per_N": 72.6, "size_of_hydrostatic_d_pC_per_N": 9.7, "largest_longitudinal_g_mV_m_per_N": 281, "largest_thickness_coupling_k2_percent": 11.0, "largest_shear_thickness_coupling_k2_percent": 17.4, "largest_clamped_film_e31f_C_per_m2": 0.84, "largest_harvesting_figure_GPa": 4.8, "e_C_per_m2": {"e11": -0.85, "e12": 0.29, "e13": -0.05, "e15": 0.11, "e24": -0.11, "e26": -0.06, "e31": -0.1, "e32": -0.15, "e33": 0.1, "e35": -0.11}, "d_pC_per_N": {"d11": -49.8, "d12": 11.8, "d13": 28.5, "d15": 1.1, "d24": -6.8, "d26": -7.7, "d31": -9.9, "d32": -4.1, "d33": 12.2, "d35": -5.5}, "elastic_constants_GPa": {"C11": 44.4, "C12": 28.8, "C13": 36.0, "C22": 65.1, "C23": 33.4, "C33": 47.5, "C44": 17.2, "C55": 21.3, "C66": 8.5, "C15": -3.1, "C25": -0.4, "C35": -2.4, "C46": -0.8}}, "structure": {"cell": {"a": 8.753, "b": 8.765, "c": 7.413, "beta": 125.43}, "sites": [["Ag", "4b", 0, 0.217, 0], ["Hg", "2a", 0.4256, 0, 0.5103], ["Ge", "2a", 0.9636, 0, 0.5453], ["Te", "2a", 0.3332, 0, 0.8138], ["Te", "4b", 0.3771, 0.2689, 0.2792], ["S", "2a", 0.8436, 0, 0.7389]], "relaxed_in": "r²SCAN+rVV10", "starting_structure": "a calculated one from the Open Quantum Materials Database"}, "ground_state": {"method": "r²SCAN+rVV10", "program": "dft", "energy_above_hull_meV_per_atom": 37, "magnetic_order": "none"}, "notes_on_the_results": {"notes": ["The longitudinal e is largest in size along (x, y, z) = (−1.00, 0.00, 0.06), at +0.85 C/m². Of that, −0.10 comes from the electrons with the atoms held, and +0.95 from the atoms' shifts.", "A plate's most nearly longitudinal thickness vibration has a coupling k² of up to 11.0%, with the plate's normal along (x, y, z) = (1.00, 0.00, 0.03). Along it, the static permittivity with the cell held is 15.0, and the stiffness against stretching is 44 GPa. A shear thickness vibration's k² is up to 17.4%, with the normal along (x, y, z) = (0.76, 0.00, 0.65). Its motion is along (x, y, z) = (−0.68, 0.00, 0.73), with an e of 0.38 C/m² in size and a stiffness at zero field of 5.3 GPa. The static permittivity along that normal is 14.7.", "In a film that its substrate holds in the plane, the transverse coefficient e₃₁,f, which is the charge on its faces for a stretch in the plane, is up to 0.84 C/m² in size, with the film's normal along (x, y, z) = (−0.99, 0.00, 0.15). With that normal, e₃₁,f is −0.84 C/m² for a stretch along (x, y, z) = (0.00, 1.00, 0.00), against −0.62 for one across that. Of the −0.84, +0.07 comes from the electrons with the atoms held, and −0.91 from the atoms' shifts. The harvesting figure e₃₁,f²/ε is up to 4.8 GPa, with the normal along (x, y, z) = (−0.99, 0.00, 0.15), where the film's relative permittivity is 16.8.", "In size, the largest longitudinal d is 50.0 pC/N, along (x, y, z) = (1.00, 0.00, 0.04). The largest voltage coefficient g of a plate with electrodes on its faces, which is d over the free crystal's permittivity, both along its normal, is 281 mV m/N, along (x, y, z) = (1.00, 0.00, 0.03). The largest shear coefficient of any cut is 72.6 pC/N in size, with the field along (x, y, z) = (0.77, 0.00, 0.64), and the shear in a plane that contains the field. The hydrostatic coefficient, which is the polarisation that an equal pressure on all sides gives, is 9.7 pC/N in size.", "The lowest vibration at Γ, at 19 cm⁻¹, is too near zero to tell whether the crystal would distort."]}, "run_times": {"this_property": ["r²SCAN+rVV10 finite-difference Γ-point phonons with their ground state (8 atoms, 180 k-points): 3.0 min on 16 vCPUs (AMD EPYC).", "r²SCAN DFPT permittivity and Born charges with their ground state (8 atoms, 180 k-points, further k-points of its own for the field's response): 2.1 min on 16 vCPUs (AMD EPYC).", "r²SCAN+rVV10 single point with Berry-phase polarisation, 9 runs (8 atoms, 384 k-points): 53 to 90 s each on 16 vCPUs (AMD EPYC), summing to 11 min.", "Together these used 4.3 vCPU-hours."]}}